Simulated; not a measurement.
{"reaction": "Ta(NEt2)5 → Ta(NEt2)4 + NEt2", "what": "Loss of NEt2 from pentakis(diethylamido)tantalum as a radical, in the gas", "ligands": {"NEt2": "diethylamido"}, "about": "Each species is calculated as one uncharged molecule in vacuum, in its lowest form found, whatever its form in a real solid, liquid or vapour. Molecules are chosen to fill series, and some have never been made.", "series": ["Loss of NEt2 from M(NEt2)5 as a radical, in the gas", "Loss of X from TaX5 as a radical, in the gas", "Loss of NEt2 from Ta(NEt2)Z4 as a radical, in the gas"], "method": {"program": "The DFT code, in Gaussian basis sets, with all electrons and scalar relativity (X2C).", "structures": "Shapes, conformers and spins were searched with the learned potential OrbMol-v2. The lowest few of each spin were then relaxed in PBE0-D3(BJ), which also gave the harmonic vibrations. That used x2c-TZVPPall on C and H, and the energies' basis on other atoms.", "energies": "Single points on those structures, each with a search for lower electronic states, in x2c-TZVPPall (quadruple zeta from K on) with added diffuse functions, and with no counterpoise correction. Open shells are unrestricted, and so is a singlet where that lowers it. Each species has the spin that is lowest in ωB97M-V, which is the main method. ωB97M(2) is a double hybrid. Its second-order term can fail badly for a partly filled d shell, above all in the first row.", "thermal_terms": "An ideal gas at 1 bar, of rigid rotors with PBE0-D3(BJ)'s unscaled harmonic vibrations. The entropy of modes under about 100 cm⁻¹ is damped by Grimme's formula. Only one conformer counts, so entropies and free energies of floppy molecules are rough. All the methods share these terms, and the spin–orbit shift.", "charges_and_bond_orders": "Intrinsic charges and spin populations come from the DFT code's own form of intrinsic atomic orbitals, and bond orders are Wiberg–Mayer indices in similar orbitals.", "spin_orbit_coupling": "Its shift is that of self-consistent two-component PBE0, in a triple-zeta basis with spin–orbit core potentials on heavy atoms. A light degenerate radical has its first-order lowering instead, and a free F, Cl or Br atom has its hydride's shift plus that lowering (an atom's from the DFT code's built-in PBE atom)."}, "check_against_measurements": "This reaction counts as unchecked, as the check had too few cases like it. On 30 measured transition metals' bond enthalpies (nearly all to F, Cl or methyl, and none of them to Zr or Hf), ωB97M-V is off by a mean of 18 kJ/mol (4.8%), and passes the marks that were set beforehand.", "check_of_the_search": "Of 139 random reactions that were searched again, with 2.5 times the effort and other random starts, 0 of 263 species and 2 of 32 saddles came out over 4 kJ/mol lower. The largest fall in a barrier was 41 kJ/mol (13%). The reaction enthalpies moved by a mean of 0.1 kJ/mol (0.04%). That leaves out 1 whose repeat hadn't ended.", "products_less_reactants": {"enthalpy_at_298_K_kJ_per_mol": {"ωB97M-V": 257.1, "PBE0-D3(BJ)": 242.2, "r²SCAN-D4": 247.7, "ωB97M(2)": 276.6}, "agreement": "The 4 values agree on its sign. They span 34 kJ/mol, or 13% of ωB97M-V's.", "its_parts_kJ_per_mol": {"ωB97M-V electronic energy": 274.8, "spin–orbit shift": -0.6, "PBE0-D3(BJ) zero-point energy": -23.4, "heating to 298 K": 6.3}, "PBE0-D3(BJ)_entropy_at_298_K_J_per_mol_K": 260, "ωB97M-V_Gibbs_energy_at_1_bar_kJ_per_mol": {"298 K": 180, "500 K": 131, "700 K": 84}, "D3(BJ)_dispersion's_part_of_PBE0's_value_kJ_per_mol": 56.4}, "the_broken_bond_in_PBE0-D3(BJ)": {"ligand": "NEt2", "distances_Å": {"Ta–N": 2.073}, "bond_order": 0.86, "relaxed_force_constant_N_per_m": 246, "ligand's_intrinsic_charge_e": -0.34, "ligand's_Bader_charge_e": -0.56, "electronic_energy_to_part_the_unrelaxed_fragments_kJ_per_mol": 383, "their_relaxation_afterwards_kJ_per_mol": {"the rest": -106, "the ligand": -18}}, "ceilings_on_the_rate": {"method": "A rough ceiling, as no path was searched: the equilibrium constant, times the rate at which the two products would rejoin if every collision of hard spheres 5 Å across did so, and at most kT/h. A barrier to rejoining, a change of spin or the need to line up makes the real rate lower, perhaps by powers of ten. It's the forward rate alone, in the high-pressure limit, so a small molecule at a reactor's pressure can be far slower, and a surface far faster. The rates aren't checked against measurements, and an error of 10 kJ/mol changes one 8-fold at 300 °C. The methods share their entropies, whose error can be tenfold too, and isn't in the spread.", "200 °C": {"log10_of_the_rate_per_s": {"ωB97M-V": -5.5, "PBE0-D3(BJ)": -3.8, "r²SCAN-D4": -4.4, "ωB97M(2)": -7.6}, "spread_across_methods_in_powers_of_ten": 3.8, "in_ωB97M-V": {"set_by": "the products' parting", "ΔH_kJ_per_mol": 256, "log10_of_the_prefactor_of_exp(−ΔH/RT)_per_s": 22.8}}, "300 °C": {"log10_of_the_rate_per_s": {"ωB97M-V": -0.7, "PBE0-D3(BJ)": 0.6, "r²SCAN-D4": 0.1, "ωB97M(2)": -2.5}, "spread_across_methods_in_powers_of_ten": 3.1, "in_ωB97M-V": {"set_by": "the products' parting", "ΔH_kJ_per_mol": 255, "log10_of_the_prefactor_of_exp(−ΔH/RT)_per_s": 22.5}}, "400 °C": {"log10_of_the_rate_per_s": {"ωB97M-V": 2.6, "PBE0-D3(BJ)": 3.7, "r²SCAN-D4": 3.3, "ωB97M(2)": 1.1}, "spread_across_methods_in_powers_of_ten": 2.7, "in_ωB97M-V": {"set_by": "the products' parting", "ΔH_kJ_per_mol": 254, "log10_of_the_prefactor_of_exp(−ΔH/RT)_per_s": 22.3}}}, "species": [{"species": "Ta(NEt2)5", "name": "pentakis(diethylamido)tantalum", "formula": "C20H50N5Ta", "spin": "singlet", "starts_relaxed": {"by the learned potential": 104, "by DFT, until clearly higher": 1}, "in_PBE0-D3(BJ)": {"bonds_to_the_centre": [{"ligand": "NEt2", "count": 2, "distances_Å": {"Ta–N": 2.021}, "bond_order": 0.91, "relaxed_force_constant_N_per_m": 277, "ligand's_intrinsic_charge_e": -0.3}, {"ligand": "NEt2", "count": 2, "distances_Å": {"Ta–N": 2.065}, "bond_order": 0.84, "relaxed_force_constant_N_per_m": 247, "ligand's_intrinsic_charge_e": -0.35}, {"ligand": "NEt2", "count": 1, "distances_Å": {"Ta–N": 1.985}, "bond_order": 1.05, "relaxed_force_constant_N_per_m": 346, "ligand's_intrinsic_charge_e": -0.24}], "angles_degrees": {"N–Ta–N": [86, 87, 91, 96, 97, 110, 112, 138, 166]}, "centre's_charge_e": {"intrinsic": 1.52, "Bader": 2.69}, "dipole_moment_D": 0.42, "highest_filled_level_eV": -5.27, "orbital_gap_eV": 5.03, "zero_point_energy_kJ_per_mol": 1830.6, "entropy_at_298_K_J_per_mol_K": 889, "strongest_harmonic_infrared_bands_[cm⁻¹,km/mol]": [[1043, 267], [2983, 158], [3046, 179], [3118, 217], [3128, 159]], "atoms_Å": "Ta 0.000 0.000 0.000; C -0.131 -3.186 2.614; C 0.780 -2.301 1.774; N 0.247 -1.950 0.473; C 0.150 -3.079 -0.417; C -0.095 -2.668 -1.854; H 0.336 -3.397 3.578; H -0.325 -4.142 2.125; H -1.091 -2.702 2.798; H 0.986 -1.383 2.333; H 1.751 -2.810 1.658; H 1.082 -3.667 -0.366; H -0.646 -3.768 -0.103; H -1.034 -2.119 -1.949; H -0.151 -3.542 -2.504; H 0.717 -2.034 -2.221; C -4.171 0.694 -1.080; C -2.917 -0.132 -1.337; N -2.036 -0.282 -0.200; C -2.697 -0.898 0.938; C -3.309 -2.267 0.681; H -4.846 0.212 -0.370; H -4.723 0.837 -2.011; H -3.918 1.681 -0.684; H -3.230 -1.116 -1.718; H -2.344 0.325 -2.142; H -3.479 -0.231 1.332; H -1.968 -0.992 1.745; H -3.689 -2.691 1.613; H -4.143 -2.219 -0.022; H -2.564 -2.953 0.276; C 4.023 -1.005 0.868; C 3.010 -1.033 -0.270; N 2.056 0.058 -0.254; C 2.713 1.350 -0.416; C 3.742 1.470 -1.534; H 3.519 -1.016 1.837; H 4.674 -1.880 0.817; H 4.659 -0.119 0.832; H 2.460 -1.969 -0.229; H 3.560 -1.049 -1.222; H 1.937 2.098 -0.578; H 3.210 1.637 0.523; H 4.053 2.513 -1.625; H 3.335 1.157 -2.496; H 4.640 0.880 -1.341; C -0.168 3.625 -1.394; C -0.956 2.345 -1.634; N -0.138 1.144 -1.649; C 0.549 0.931 -2.905; C -0.336 0.440 -4.043; H -0.824 4.496 -1.467; H 0.277 3.618 -0.398; H 0.634 3.751 -2.124; H -1.517 2.439 -2.573; H -1.710 2.247 -0.851; H 1.048 1.858 -3.222; H 1.344 0.204 -2.735; H -1.151 1.135 -4.255; H 0.250 0.335 -4.959; H -0.775 -0.530 -3.806; C 1.466 2.788 2.692; C 1.038 1.339 2.521; N -0.092 1.145 1.619; C -1.276 1.904 2.011; C -1.763 1.618 3.423; H 0.708 3.389 3.196; H 1.675 3.246 1.724; H 2.376 2.834 3.293; H 0.804 0.914 3.506; H 1.877 0.764 2.131; H -2.070 1.667 1.305; H -1.081 2.979 1.909; H -2.708 2.137 3.597; H -1.058 1.956 4.184; H -1.932 0.550 3.567"}}, {"species": "Ta(NEt2)4", "name": "tetrakis(diethylamido)tantalum", "formula": "C16H40N4Ta", "spin": "doublet", "⟨S²⟩_in_ωB97M-V": 0.753, "starts_relaxed": {"by the learned potential": 68, "by DFT, until clearly higher": 2}, "in_PBE0-D3(BJ)": {"bonds_to_the_centre": [{"ligand": "NEt2", "count": 2, "distances_Å": {"Ta–N": 2.004}, "bond_order": 0.94, "relaxed_force_constant_N_per_m": 316, "ligand's_intrinsic_charge_e": -0.33}, {"ligand": "NEt2", "count": 2, "distances_Å": {"Ta–N": 1.992}, "bond_order": 0.98, "relaxed_force_constant_N_per_m": 329, "ligand's_intrinsic_charge_e": -0.31}], "angles_degrees": {"N–Ta–N": [104, 106, 107, 111, 113, 114]}, "centre's_charge_e": {"intrinsic": 1.27, "Bader": 2.3}, "centre's_intrinsic_spin_population": 1.0, "dipole_moment_D": 0.14, "highest_filled_level_eV": -3.55, "orbital_gap_eV": 3.31, "zero_point_energy_kJ_per_mol": 1454.7, "entropy_at_298_K_J_per_mol_K": 812, "strongest_harmonic_infrared_bands_[cm⁻¹,km/mol]": [[2958, 356], [2986, 212], [3044, 210], [3119, 197], [3125, 254]], "atoms_Å": "Ta 0.000 0.000 0.000; C 2.776 1.294 -1.320; C 1.795 0.895 -2.403; N 0.559 0.337 -1.894; C -0.232 -0.278 -2.944; C -0.854 0.705 -3.926; H 2.357 2.052 -0.658; H 3.687 1.696 -1.766; H 3.059 0.435 -0.706; H 2.277 0.160 -3.067; H 1.594 1.775 -3.030; H -1.034 -0.863 -2.479; H 0.385 -1.001 -3.502; H -1.468 1.439 -3.401; H -0.091 1.247 -4.487; H -1.486 0.182 -4.647; C 2.515 1.555 2.827; C 1.084 1.091 2.596; N 0.554 1.426 1.288; C 0.330 2.849 1.129; C -0.579 3.174 -0.039; H 2.598 2.642 2.783; H 3.183 1.138 2.070; H 2.869 1.235 3.810; H 0.440 1.522 3.380; H 1.036 0.005 2.724; H -0.116 3.251 2.052; H 1.281 3.387 0.999; H -1.571 2.739 0.109; H -0.175 2.785 -0.978; H -0.697 4.253 -0.148; C 3.017 -2.593 -0.106; C 2.119 -1.942 0.936; N 0.736 -1.775 0.525; C 0.046 -3.015 0.205; C -0.069 -3.979 1.376; H 2.735 -3.629 -0.297; H 4.056 -2.592 0.232; H 2.962 -2.050 -1.052; H 2.517 -0.951 1.174; H 2.180 -2.512 1.874; H 0.527 -3.532 -0.637; H -0.959 -2.753 -0.136; H 0.906 -4.351 1.697; H -0.674 -4.844 1.097; H -0.542 -3.492 2.232; C -2.929 0.385 2.445; C -2.482 -0.711 1.487; N -1.967 -0.219 0.218; C -2.977 0.320 -0.671; C -3.846 -0.741 -1.329; H -2.101 1.068 2.646; H -3.262 -0.044 3.393; H -3.757 0.968 2.038; H -1.690 -1.296 1.967; H -3.308 -1.416 1.321; H -3.623 1.037 -0.145; H -2.471 0.896 -1.451; H -4.569 -0.281 -2.006; H -3.232 -1.438 -1.905; H -4.405 -1.319 -0.592"}}, {"species": "NEt2", "name": "diethylaminyl radical", "formula": "C4H10N", "smiles": "CC[N]CC", "spin": "doublet", "⟨S²⟩_in_ωB97M-V": 0.754}], "run_times": ["search over shapes, conformers and spins, with the learned potential OrbMol-v2, 3 runs (15 to 76 atoms): 29 to 5,278 s each on 4 vCPUs (AMD EPYC).", "PBE0-D3(BJ) relaxations and vibrations, in the DFT code (76 atoms): 95 s on one H200.", "single points in four functionals, with PBE0's charges and bond orders, in the DFT code (76 atoms): 56 s on one H200.", "PBE0-D3(BJ) relaxations and vibrations, in the DFT code (61 atoms): 3,689 s on 32 vCPUs (AMD EPYC).", "single points in four functionals, with PBE0's charges and bond orders, in the DFT code (61 atoms): 1,068 s on 32 vCPUs (AMD EPYC).", "PBE0-D3(BJ) relaxations and vibrations, in the DFT code (15 atoms): 48 s on 4 vCPUs (AMD EPYC).", "single points in four functionals, with PBE0's charges and bond orders, in the DFT code (15 atoms): 64 s on 4 vCPUs (AMD EPYC).", "PBE0 single points without and with spin–orbit coupling, in the DFT code, 2 runs (61 to 76 atoms): 71 to 449 s each on 32 vCPUs (AMD EPYC).", "PBE0 single points without and with spin–orbit coupling, in the DFT code (15 atoms): 57 s on 4 vCPUs (AMD EPYC).", "PBE0-D3(BJ) single points of the two unrelaxed fragments, in the DFT code (61 atoms): 41 s on 32 vCPUs (AMD EPYC)."]}